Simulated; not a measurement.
{"formula": "InAl7N8", "space_group": "Cm", "property": "lattice thermal conductivity", "of": {"temperature_K": 300}, "method": {"name": "the phonons' Boltzmann equation with three-phonon, four-phonon and isotope scattering, and wave-like tunnelling between branches, on forces from r²SCAN", "program": "The DFT code, phono3py 4.13 and FourPhonon 1.3, with our own scripts for the force constants", "known_error": "In our test of r²SCAN near 300 K on 44 crystals that are bonded in three dimensions, it lay typically 13% above single crystals' measured values and 50% above polycrystals', and one in ten was off by a factor of 2."}, "notes": ["The conductivity is the ordered model's. Scattering by disorder is left out, so the disordered alloy's may be several times lower, above all where it mixes unlike masses.", "The conductivity is a mean over directions, for the perfect lattice as it is at 0 K, whether or not that survives to this temperature.", "The force constants were fitted to the forces in 142 randomly displaced supercells, with Born charges found by perturbation theory with r²SCAN.", "The strongest bonds set the cubic forces' share, which says little of a loosely held atom.", "The carriers' medians are weighted by the heat that each mode carries, and that of the free path needn't be the product of the other two. These medians follow whichever modes still carry the heat, so more scattering can raise them.", "Branches are counted from the lowest at each wavevector.", "The phonons' mesh has 490 wavevectors, and a listed mode's share of the heat is that of all its equivalent wavevectors together. The modes nearest Γ also stand for the longer waves that the mesh misses, so their shares, and those of the lowest frequencies, depend on the mesh.", "The grains' walls are taken to scatter every phonon.", "This cell is nearly made up of copies of a smaller one, whose branches it folds together, so tunnelling's share isn't settled. In our test, on structures that a learned potential relaxed and with its forces, practically pure MgO, Si and AlN in cells of 16 to 64 atoms got 11 to 25% less conductivity than in their own cells, and up to 22% of it counted as tunnelling, against under 1%.", "Wavevectors q are in the reciprocal axes of the conventional cell.", "The remaining notes are on the crystal's structure and ground state.", "The gap in r²SCAN is typically 20 to 30% too narrow, by our tests."], "structure": {"cell": {"a": 10.17, "b": 6.314, "c": 7.463, "beta": 132.77}, "sites": [["In", "2a", 0, 0, 0], ["Al", "2a", 0.0872, 0, 0.6678], ["Al", "2a", 0.5007, 0, 0.0077], ["Al", "2a", 0.5767, 0, 0.6676], ["Al", "4b", 0.2497, 0.2528, 0.5039], ["Al", "4b", 0.3372, 0.2498, 0.1753], ["N", "2a", 0.2086, 0, 0.0022], ["N", "2a", 0.277, 0, 0.6696], ["N", "2a", 0.6919, 0, 0.0059], ["N", "2a", 0.7505, 0, 0.6437], ["N", "4b", 0.0273, 0.2674, 0.1858], ["N", "4b", 0.4389, 0.2528, 0.5055]], "relaxed_in": "r²SCAN", "starting_structure": "an ordered model of a disordered alloy, made by putting other elements into a structure from the Materials Project or the Crystallography Open Database and relaxing it with the learned potential PET-OMat"}, "values": {"conductivity_W_per_m_K": 89, "conductivity_by_axis_W_per_m_K": {"a": 83, "b": 93, "c": 89}, "principal_conductivities_W_per_m_K": [83, 92, 93], "isotopically_pure_conductivity_W_per_m_K": 90, "conductivity_in_100_nm_grains_W_per_m_K": 30, "lattice_thermal_diffusivity_mm2_per_s": 38, "isochoric_heat_capacity_MJ_per_m3_K": 2.36, "heat_carriers": {"median_free_path_nm": 420, "median_speed_km_per_s": 4.8, "median_lifetime_ps": 86, "percent_of_heat_capacity_that_carries_half_the_heat": 0.78}, "frequency_below_which_heat_is_carried_cm-1": {"50%": 92, "90%": 321}, "percent_of_heat_by_frequency_cm-1": {"0 to 50": 13, "50 to 100": 40, "100 to 150": 14, "150 to 200": 6, "200 to 250": 9, "250 to 300": 6, "300 to 350": 4, "350 to 400": 2, "400 to 450": 2, "over 450": 3}, "percent_of_heat_by_branch": {"1": 26, "2": 23, "3": 19, "4": 4, "5": 4, "6": 5, "7 to 48": 19}, "modes_that_carry_the_most_heat": [{"branch": 3, "at": "q = (0, 1/7, 0)", "equivalent_wavevectors": 2, "frequency_cm-1": 71, "speed_km_per_s": 8.7, "lifetime_ps": 200, "percent_of_heat": 3.1}, {"branch": 1, "at": "q = (1/5, 1/7, −1/7)", "equivalent_wavevectors": 4, "frequency_cm-1": 55, "speed_km_per_s": 5.1, "lifetime_ps": 290, "percent_of_heat": 2.5}, {"branch": 3, "at": "q = (0, 0, 1/7)", "equivalent_wavevectors": 2, "frequency_cm-1": 82, "speed_km_per_s": 8.7, "lifetime_ps": 150, "percent_of_heat": 2.4}, {"branch": 1, "at": "q = (1/5, 0, −1/7)", "equivalent_wavevectors": 2, "frequency_cm-1": 37, "speed_km_per_s": 5.2, "lifetime_ps": 500, "percent_of_heat": 2.3}, {"branch": 3, "at": "q = (1/5, 1/7, −1/7)", "equivalent_wavevectors": 4, "frequency_cm-1": 92, "speed_km_per_s": 7.9, "lifetime_ps": 110, "percent_of_heat": 2.3}, {"branch": 3, "at": "q = (1/5, 0, 0)", "equivalent_wavevectors": 2, "frequency_cm-1": 81, "speed_km_per_s": 8.5, "lifetime_ps": 150, "percent_of_heat": 2.2}, {"branch": 3, "at": "q = (1/5, 0, −1/7)", "equivalent_wavevectors": 2, "frequency_cm-1": 67, "speed_km_per_s": 9.2, "lifetime_ps": 140, "percent_of_heat": 2.1}, {"branch": 1, "at": "q = (0, 1/7, 0)", "equivalent_wavevectors": 2, "frequency_cm-1": 40, "speed_km_per_s": 5.2, "lifetime_ps": 380, "percent_of_heat": 2.1}], "heat_capacity_weighted_anharmonic_linewidth_percent_of_frequency": 0.25, "cubic_forces_at_classical_thermal_displacements_percent_of_harmonic": 12, "four_phonon_percent_of_heat_carrying_phonons_scattering": 2, "tunnelling_percent_of_conductivity": null}, "ground_state": {"method": "r²SCAN", "program": "dft", "energy_above_hull_meV_per_atom": 46, "magnetic_order": "none"}, "notes_on_the_results": {"notes": ["The direction of the lowest principal value lies 5° from a.", "The conductivity would be 2% higher without four-phonon scattering, and 2% lower in the relaxation-time approximation.", "Our own correction for the longest sound waves, which phono3py's mesh samples poorly, gives 16% of the conductivity.", "A separate calculation of its harmonic spectrum, by frozen waves, found no imaginary mode at its own wavevectors."]}, "run_times": {"this_property": ["Drawing of randomly displaced supercells: 3 s on 4 vCPUs (Intel Xeon).", "r²SCAN single point, 92 runs: from 4 s (80 atoms, 4 k-points) to 11 s (80 atoms, 2×2×2 k-mesh) on 16 vCPUs (AMD EPYC), summing to 11 min.", "r²SCAN single point, 54 runs: from 6 s (48 atoms, 4 k-points) to 15 s (64 atoms, 4 k-points) on 4 vCPUs (AMD EPYC), summing to 10 min.", "r²SCAN DFPT permittivity and Born charges with their ground state (16 atoms, 63 k-points, 63-point k-mesh for the density and further k-points of its own for the field's response): 12 s on 16 vCPUs (AMD EPYC).", "phono3py and FourPhonon, phonon Boltzmann transport with three-phonon scattering and randomly sampled four-phonon processes, after a fit of force constants to given forces (16 atoms, 490 three-phonon q-points): 16 min on 16 vCPUs (Intel Xeon).", "Together these used 8.0 vCPU-hours."]}}